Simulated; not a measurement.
{"formula": "Cs2RbAu3Bi2", "space_group": "R-3m", "property": "effective masses", "method": {"name": "r²SCAN+rVV10 without spin–orbit coupling or phonons, as the bare bands' conductivity masses, averaged over each edge's carriers at 300 K", "program": "The DFT code and BoltzTraP2 26.3.1", "known_error": "Without spin–orbit coupling, masses in compounds of Tl, Pb, Bi, Po or At can be far off, and in our tests on two lead chalcogenides were about four times the measured ones or more."}, "notes": ["A carrier's mass is the harmonic mean over directions.", "The distance to the next band is the least at one k-point, among the states within 0.1 eV of the edge.", "Spin–orbit coupling on its heavy atoms can change the masses markedly.", "Coordinates of k are in the reciprocal axes of the conventional cell.", "The remaining notes are on the crystal's structure and ground state.", "Without spin–orbit coupling, the gap in r²SCAN+rVV10 of a compound of Pb, Bi or Po can be far wider than the real one, as it is in PbTe and Bi₂Te₃.", "With spin–orbit coupling a gap in r²SCAN+rVV10 is usually too narrow, so it needn't be nearer the real one than the gap without."], "structure": {"cell": {"a": 6.666, "c": 22.511}, "sites": [["Cs", "6c", 0, 0, 0.4196], ["Rb", "3a", 0, 0, 0], ["Au", "9d", 0.5, 0, 0.5], ["Bi", "6c", 0, 0, 0.2537]], "relaxed_in": "r²SCAN+rVV10", "starting_structure": "a calculated one from the Open Quantum Materials Database"}, "values": {"electron_mass_mₑ": 0.43, "electron_masses_by_direction_mₑ": {"in the ab plane": 0.32, "along c": 1.2}, "electron_density_of_states_mass_mₑ": 0.5, "effective_density_of_conduction_states_at_300_K_per_cm3": 8.8e+18, "conduction_bottom_at": "zone-boundary point k = (0, 0, 1.5)", "distance_to_the_next_conduction_band_eV": 0.42, "hole_mass_mₑ": 0.6, "hole_masses_by_direction_mₑ": {"in the ab plane": 0.68, "along c": 0.5}, "hole_density_of_states_mass_mₑ": 2.5, "effective_density_of_valence_states_at_300_K_per_cm3": 1e+20, "valence_top_at": "near k = (0.19, 0.4, 1)", "distance_to_the_next_valence_band_eV": 0.13}, "ground_state": {"method": "r²SCAN+rVV10", "program": "dft", "energy_above_hull_meV_per_atom": 31, "magnetic_order": "none"}, "run_times": {"this_property": ["r²SCAN+rVV10 single point with band energies, 2 runs (8 atoms, 36 k-points): 9 s (bands at 1 k-point) and 17 s (bands at 28 k-points) on 4 vCPUs (Intel Xeon).", "r²SCAN+rVV10 single point with band energies, 5 runs (8 atoms, 36 k-points): from 10 s (bands at 171 k-points) to 29 s (bands at 320 k-points) on 16 vCPUs (Intel Xeon), summing to 1.7 min.", "BoltzTraP2, band interpolation and Boltzmann transport (8 atoms, 5 bands, 677 irreducible k-points): 17 s on 4 vCPUs (AMD EPYC).", "Together these used 30 vCPU-minutes."]}}